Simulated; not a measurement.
{"layers_of": "OH", "formula": "HO", "series": "Only the coverage changes.", "face": "RhAl(110)", "about": "Part of a network of reactions for the thermal atomic layer deposition of RhAl on itself. The slab was cut from the crystal at rev-vdW-DF2's lattice (a = 2.990 Å), and is 6.4 Å thick, with its lowest 50% of atoms held and Al and Rh outermost. In rev-vdW-DF2 it had the lowest surface energy of 8 endings of 5 low-index faces that aren't polar, each in its smallest cell, at chemical potentials midway between those of the film's equilibria with its two neighbouring solids. In rev-vdW-DF2's tests of this slab with Cl, CO and an adatom, a finer k-mesh than the energies' moved an energy of adsorption by up to 0.04 eV (2.3%), a wider cell (where the site was the same) by 0.009 eV (0.5%), and more held layers by 0.06 eV (3.7%), where the percentages are of those energies' mean size.", "method": "Plane-wave PAW DFT in our DFT code. rev-vdW-DF2 made the structures and vibrations, from starts that learned potentials proposed, and r²SCAN+rVV10, optB88-vdW and RPBE are single points on those structures. optB88-vdW is close kin to rev-vdW-DF2, so their agreement shows little. RPBE has no dispersion, so it binds large fragments too weakly, to the slab and to each other. A star marks what is adsorbed. Energies are electronic, with no zero-point energy unless they say so. PET-MAD ran with D3 dispersion. The slab is Al32Rh32, with its lowest 32 atoms held, in a cell of 1.01 nm² by 22.5 Å, with a dipole correction. Its k-mesh is 2×2 shifted for structures and 3×3 for energies, which are extrapolated from a Gaussian smearing of 0.2 eV. Each energy had a search for lower electronic states. rev-vdW-DF2's also tested for a magnet, and the other methods have spin only where it found one. Each layer is the lowest that was found with every copy whole and touching the slab, and with no atom of the slab over about 1.8 Å from its site. It has to repeat with the cell, so an order that doesn't fit is missed. Copies may not come within bonding distance, of about 1.25 single bonds, except by metal, Si or B atoms, or as bare P. Nothing here tests a layer against breaking up, or against a compound of the film.", "known_errors": ["Against 9 binding energies of H, O and small molecules on Ru, Rh and Ir, derived from measurements, the mean absolute error was 0.33 eV (29% of the mean size) in rev-vdW-DF2, 0.49 (43%) in r²SCAN+rVV10, 0.33 (29%) in optB88-vdW and 0.29 (25%) in RPBE. In rev-vdW-DF2, all of them were too strong. RPBE's error is mostly that of NH₃ and two alkanes, which it binds too weakly or not at all. In rev-vdW-DF2, 7 differences between them of over 0.2 eV (0.61 on average) were 25% off, and 100% had the right sign. So rev-vdW-DF2 missed our pass mark (0.2 eV and 25%, with differences under 50% off and 85% right in sign). Trends between faces are barely tested. No measured case had a halogen, a precursor or a large ligand, or was on Mo or a compound.", "Against the 7 densest layers seen in vacuum on Ru and Rh, the mean absolute error was 0.10 of a layer (17% of the mean size) in rev-vdW-DF2, 0.14 (23%) in r²SCAN+rVV10, 0.10 (17%) in optB88-vdW and 0.08 (14%) in RPBE. Ours end where one more molecule binds by under 30 kT, partly at assumed temperatures, and Cl's and Br's were 56% and 31% too dense in rev-vdW-DF2, though slow sticking may limit the measured ones. Against 2 measured falls of binding with coverage on Ru, the mean absolute error was 0.18 eV (41% of the mean size) in rev-vdW-DF2, 0.15 (34%) in r²SCAN+rVV10, 0.18 (40%) in optB88-vdW and 0.07 (16%) in RPBE. So rev-vdW-DF2 met our pass mark (20% in the layers, and 0.2 eV and 50% in the falls). No measured case was of a large ligand, or on Mo or a compound.", "For 42 random fragments and faces, a search twice as long from another seed differed by 0.010 eV a copy on average over 216 counts (4% of their mean change with coverage), and 0.24 at worst, where no atom of the slab had moved by over 0.8 Å. Where one had, it was 0.037 eV a copy on average over 69 counts (11% of their mean change with coverage), and 0.23 at worst.", "In 54 random cases with no spin in the narrower cells, VASP's r²SCAN+rVV10 gave the changes in a copy's mean energy with coverage within 0.011 eV of this program's on average (2.4% of their mean size), and 0.05 eV at worst."], "search": "At each count the learned potential PET-MAD began 64 to 96 relaxations, of ordered and random arrangements and of changes to the lowest. Another learned potential also ranked the lowest, with short anneals. DFT relaxed up to 5 of each count, and a lower one may exist.", "reaction": "H2O(g) → OH* + 0.5 H2(g)", "how_to_read": "A further copy's energy is the mean for those added since the row before. Structures have z from the clean slab's highest atom. Distances between copies leave out H. Only the last listed copy vibrates, with everything else still, and it needn't be a typical one.", "clean_face_in_rev-vdW-DF2": {"sides_Å": [[10.36, 0.0], [-3.45, 9.76]], "repeats_of_its_smallest_cell": 8, "work_function_eV": 5.05, "highest_atoms_Å": "Al 6.90 6.10 -2.19; Al 1.73 6.10 -2.19; Al 5.18 3.66 -2.19; Al 8.63 1.22 -2.19; Al 0.00 3.66 -2.19; Al 3.45 1.22 -2.19; Al 3.45 8.54 -2.19; Al -1.73 8.54 -2.19; Rh 4.32 6.10 -2.25; Rh -0.86 6.10 -2.25; Rh 2.59 3.66 -2.25; Rh 6.04 1.22 -2.25; Rh 7.77 3.66 -2.25; Rh 0.86 1.22 -2.25; Rh 0.86 8.54 -2.25; Rh 6.04 8.54 -2.25; Al 5.18 7.32 0.00; Al 0.00 7.32 0.00; Al 3.45 4.88 0.00; Al 6.91 2.44 0.00; Al -1.72 4.88 0.00; Al 1.73 2.44 0.00; Al 5.18 0.00 0.00; Al 0.00 0.00 0.00; Rh 6.04 4.88 -0.18; Rh 0.87 4.88 -0.19; Rh 4.32 2.44 -0.19; Rh 7.77 0.00 -0.19; Rh -0.86 2.44 -0.18; Rh 2.59 0.00 -0.19; Rh 2.59 7.32 -0.19; Rh -2.59 7.32 -0.19"}, "layers": [{"copies": 1, "per_nm²": 1.0, "each_further_copy_eV": {"rev-vdW-DF2": -0.68, "r²SCAN+rVV10": -0.76, "optB88-vdW": -0.76, "RPBE": -0.18, "range": "0.58 eV, 97% of their mean size (0.08 eV without RPBE)", "signs": "agree"}, "in_rev-vdW-DF2": {"copies_by_their_bonds": {"O to 2 Al and 1 Rh": 1}, "bonds_to_the_slab_Å": {"O–Al": "1.98", "O–Rh": "2.37"}, "mean_bader_charge_e": -0.85, "work_function_eV": 4.54, "largest_move_of_a_slab_atom_Å": 0.16, "the_last_copy's_wavenumbers_cm-1": "154 221 368 448 742 3580", "structure_Å": "O 8.11 3.42 1.26; H 8.28 3.30 2.22"}}, {"copies": 4, "per_nm²": 4.0, "each_further_copy_eV": {"rev-vdW-DF2": -0.8, "r²SCAN+rVV10": -0.89, "optB88-vdW": -0.88, "RPBE": -0.28, "range": "0.61 eV, 86% of their mean size (0.09 eV without RPBE)", "signs": "agree"}, "mean_of_all_copies_eV": {"rev-vdW-DF2": -0.77, "r²SCAN+rVV10": -0.86, "optB88-vdW": -0.85, "RPBE": -0.26}, "in_rev-vdW-DF2": {"copies_by_their_bonds": {"O to 2 Al and 1 Rh": 4}, "bonds_to_the_slab_Å": {"O–Al": "1.98", "O–Rh": "2.34"}, "to_the_nearest_other_copy_Å": "2.99", "mean_bader_charge_e": -0.86, "work_function_eV": 3.39, "largest_move_of_a_slab_atom_Å": 0.18, "the_last_copy's_wavenumbers_cm-1": "189 255 341 391 762 3551", "structure_Å": "O 8.19 3.36 1.30; H 8.42 3.20 2.24; O -0.44 5.80 1.30; H -0.21 5.64 2.24; O 6.47 0.92 1.30; H 6.70 0.76 2.24; O 1.29 8.24 1.30; H 1.52 8.08 2.24"}}, {"copies": 6, "per_nm²": 5.9, "each_further_copy_eV": {"rev-vdW-DF2": -0.57, "r²SCAN+rVV10": -0.6, "optB88-vdW": -0.69, "RPBE": -0.23, "range": "0.46 eV, 88% of their mean size (0.12 eV without RPBE)", "signs": "agree"}, "mean_of_all_copies_eV": {"rev-vdW-DF2": -0.7, "r²SCAN+rVV10": -0.77, "optB88-vdW": -0.8, "RPBE": -0.25}, "in_rev-vdW-DF2": {"copies_by_their_bonds": {"O to 2 Al": 3, "O to 2 Al and 1 Rh": 1, "O to 1 Al and 1 Rh": 1, "O to 1 Al": 1}, "bonds_to_the_slab_Å": {"O–Al": "1.81 to 2.01", "O–Rh": "2.31 to 2.39"}, "to_the_nearest_other_copy_Å": "2.66 to 4.52", "mean_bader_charge_e": -0.84, "work_function_eV": 3.53, "largest_move_of_a_slab_atom_Å": 0.32, "the_last_copy_is_bonded": "O to 2 Al", "the_last_copy's_wavenumbers_cm-1": "156 255 356 398 748 3584", "structure_Å": "O 5.53 1.55 1.40; H 5.00 1.88 2.16; O 0.54 8.79 1.31; H 0.30 8.90 2.25; O 2.30 5.03 1.57; H 2.12 4.18 2.06; O 1.79 2.48 2.12; H 0.97 2.23 2.58; O 5.78 8.72 1.28; H 5.54 8.87 2.21; O 7.39 3.89 1.31; H 7.21 4.07 2.25"}}, {"copies": 8, "per_nm²": 7.9, "each_further_copy_eV": {"rev-vdW-DF2": -0.73, "r²SCAN+rVV10": -0.94, "optB88-vdW": -0.8, "RPBE": -0.25, "range": "0.69 eV, 101% of their mean size (0.21 eV without RPBE)", "signs": "agree"}, "mean_of_all_copies_eV": {"rev-vdW-DF2": -0.71, "r²SCAN+rVV10": -0.82, "optB88-vdW": -0.8, "RPBE": -0.25}, "in_rev-vdW-DF2": {"copies_by_their_bonds": {"O to 1 Al and 1 Rh": 8}, "bonds_to_the_slab_Å": {"O–Al": "1.82", "O–Rh": "2.33"}, "to_the_nearest_other_copy_Å": "2.99", "mean_bader_charge_e": -0.74, "work_function_eV": 4.48, "largest_move_of_a_slab_atom_Å": 0.19, "the_last_copy's_wavenumbers_cm-1": "187 214 470 629 730 3610", "structure_Å": "O 2.33 4.83 1.52; H 2.38 5.66 2.03; O 8.31 5.96 1.51; H 7.54 5.64 2.03; O 4.85 1.08 1.51; H 4.09 0.75 2.03; O 6.58 3.52 1.51; H 5.81 3.19 2.03; O -0.32 8.40 1.51; H -1.09 8.08 2.03; O 4.06 7.27 1.52; H 4.10 8.10 2.03; O 0.61 2.39 1.52; H 0.65 3.22 2.03; O 9.24 -0.05 1.52; H 9.28 0.78 2.03"}}, {"copies": 10, "per_nm²": 9.9, "mean_of_all_copies_eV": {"rev-vdW-DF2": -0.72, "r²SCAN+rVV10": -0.77, "optB88-vdW": -0.85, "RPBE": -0.25}, "in_rev-vdW-DF2": {"copies_by_their_bonds": {"O to 2 Al and 1 Rh": 7, "O to 1 Al": 3}, "bonds_to_the_slab_Å": {"O–Al": "1.80 to 2.07", "O–Rh": "2.31 to 2.36"}, "to_the_nearest_other_copy_Å": "2.74 to 2.90", "mean_bader_charge_e": -0.84, "work_function_eV": 3.22, "largest_move_of_a_slab_atom_Å": 1.28, "the_last_copy_is_bonded": "O to 1 Al", "the_last_copy's_wavenumbers_cm-1": "165 218 291 475 693 3706", "structure_Å": "O 7.22 4.05 1.44; H 6.52 4.19 2.14; O 4.74 4.24 2.71; H 4.59 3.35 3.07; O 0.34 8.74 1.30; H -0.25 8.98 2.06; O 2.12 3.97 1.38; H 1.51 4.12 2.15; O 5.48 9.00 1.42; H 5.07 9.11 2.30; O -0.45 3.98 2.65; H -0.78 4.17 3.54; O 0.35 1.66 1.43; H 0.00 2.25 2.15; O 3.80 6.46 1.40; H 3.54 6.78 2.30; O -1.45 6.47 1.43; H -1.79 7.05 2.17; O -2.24 8.87 2.63; H -2.45 9.21 3.52"}}, {"copies": 12, "per_nm²": 11.9, "mean_of_all_copies_eV": {"rev-vdW-DF2": -0.72, "r²SCAN+rVV10": -0.77, "optB88-vdW": -0.86, "RPBE": -0.24}, "in_rev-vdW-DF2": {"copies_by_their_bonds": {"O to 2 Al and 1 Rh": 8, "O to 1 Al": 4}, "bonds_to_the_slab_Å": {"O–Al": "1.83 to 2.02", "O–Rh": "2.33"}, "to_the_nearest_other_copy_Å": "2.79 to 2.80", "mean_bader_charge_e": -0.84, "work_function_eV": 2.9, "largest_move_of_a_slab_atom_Å": 1.22, "the_last_copy_is_bonded": "O to 2 Al and 1 Rh", "the_last_copy's_wavenumbers_cm-1": "231 340 393 726 944 3268", "structure_Å": "O -0.47 3.99 2.62; H -0.81 4.22 3.50; O 2.05 4.02 1.41; H 1.40 4.18 2.15; O -2.20 8.88 2.61; H -2.53 9.12 3.50; O 5.50 8.91 1.41; H 4.85 9.06 2.15; O 7.22 4.02 1.41; H 6.57 4.18 2.14; O 0.32 8.91 1.41; H -0.33 9.06 2.14; O 4.71 4.00 2.61; H 4.38 4.24 3.50; O -1.39 6.49 1.41; H -1.75 7.06 2.15; O 5.52 1.61 1.41; H 5.16 2.17 2.15; O 3.79 6.49 1.41; H 3.43 7.06 2.14; O 2.98 8.87 2.62; H 2.64 9.11 3.50; O 0.34 1.61 1.41; H -0.02 2.18 2.14"}}, {"copies": 14, "per_nm²": 13.8, "mean_of_all_copies_eV": {"rev-vdW-DF2": -0.69, "r²SCAN+rVV10": -0.76, "optB88-vdW": -0.82, "RPBE": -0.19}, "in_rev-vdW-DF2": {"copies_by_their_bonds": {"O to 2 Al and 1 Rh": 6, "O to 1 Al": 6, "O to 2 Al": 2}, "bonds_to_the_slab_Å": {"O–Al": "1.82 to 1.99", "O–Rh": "2.27 to 2.34"}, "to_the_nearest_other_copy_Å": "2.56 to 2.83", "mean_bader_charge_e": -0.82, "work_function_eV": 3.06, "largest_move_of_a_slab_atom_Å": 1.42, "the_last_copy_is_bonded": "O to 2 Al and 1 Rh", "the_last_copy's_wavenumbers_cm-1": "252 359 408 715 951 3268", "structure_Å": "O 7.23 3.95 1.37; H 6.94 4.54 2.12; O 5.47 1.67 1.39; H 4.78 1.83 2.10; O -0.64 5.32 1.34; H -0.32 4.51 1.85; O -2.37 10.20 1.34; H -2.05 9.39 1.85; O 0.61 9.03 1.40; H 0.26 9.60 2.13; O 3.07 1.70 2.68; H 2.93 2.04 3.58; O 3.74 6.55 1.39; H 3.05 6.70 2.10; O 6.39 6.32 2.65; H 5.99 6.47 3.52; O 1.34 6.59 2.68; H 1.22 6.95 3.57; O -1.51 7.70 1.94; H -2.15 7.09 2.39; O 2.34 4.14 1.40; H 2.00 4.70 2.13; O 4.66 11.21 2.65; H 4.27 11.35 3.52; O 0.22 2.82 1.94; H -0.42 2.21 2.38; O 5.50 8.83 1.37; H 5.21 9.42 2.12"}}, {"copies": 16, "per_nm²": 15.8, "mean_of_all_copies_eV": {"rev-vdW-DF2": -0.61, "r²SCAN+rVV10": -0.66, "optB88-vdW": -0.76, "RPBE": -0.1}, "in_rev-vdW-DF2": {"copies_by_their_bonds": {"O to 2 Al and 1 Rh": 8, "O to 1 Al": 8}, "bonds_to_the_slab_Å": {"O–Al": "1.84 to 1.93", "O–Rh": "2.29"}, "to_the_nearest_other_copy_Å": "2.55 to 2.57", "mean_bader_charge_e": -0.83, "work_function_eV": 4.26, "largest_move_of_a_slab_atom_Å": 1.14, "the_last_copy_is_bonded": "O to 1 Al", "the_last_copy's_wavenumbers_cm-1": "221 292 467 589 854 3589", "structure_Å": "O -0.11 5.93 1.40; H 0.67 5.66 2.06; O 8.53 3.49 1.40; H 9.30 3.22 2.06; O 6.80 1.05 1.40; H 7.57 0.78 2.06; O 1.62 8.37 1.40; H 2.40 8.10 2.06; O 4.74 5.43 1.42; H 5.23 4.77 2.07; O 3.01 2.99 1.42; H 3.50 2.34 2.07; O 1.28 0.55 1.42; H 1.78 -0.11 2.07; O 6.46 7.88 1.42; H 6.96 7.22 2.07; O 2.10 5.35 2.59; H 1.86 4.57 3.13; O 0.37 2.91 2.58; H 0.13 2.13 3.13; O 9.00 0.46 2.59; H 8.76 -0.31 3.13; O 3.82 7.79 2.58; H 3.58 7.02 3.13; O 7.75 6.00 2.59; H 7.22 5.35 3.09; O 6.02 3.56 2.59; H 5.49 2.90 3.09; O 4.30 1.12 2.59; H 3.77 0.46 3.09; O -0.89 8.44 2.59; H -1.42 7.79 3.09"}}], "denser_layers": "With 17 copies PET-MAD's relaxations left no such layer: two copies came within bonding distance (16 starts); one of the slab's atoms left its site (16 starts). DFT didn't try that count. So the last row is where the search ended, and a real layer may saturate before or after it.", "unevenness": "In rev-vdW-DF2 these counts lie above patches of a thinner and a denser layer: 6 (0.25 eV a cell), 8 (0.19 eV a cell). Either the copies gather into islands, or the denser layer rebuilds the face, or the cell or the search missed a lower arrangement.", "whether_the_methods_agree_on_further_copies": {"margin_eV": 0.05, "on_each_member's_sign": {"agree": 4, "disagree": 0}, "on_each_pair's_order": {"agree": 2, "disagree": 0, "too_close_to_tell": 4}}, "doubts": ["Some of these results are doubtful; see the notes after them."], "notes_on_the_results": {"doubts": ["With 10, 12, 14, 16 in the cell, atoms of the slab move by up to 1.4 Å, which the listed structures don't show. So those energies include a lifting of atoms or a rebuilding of the face, which wasn't searched for itself. They can lie several eV a cell above the lowest, so no further copy's energy is listed between such a row and the next."]}, "run_times": ["a search for a fragment's layers with the learned potential PET-MAD (100 atoms): 3,015 s on 16 vCPUs (AMD EPYC).", "anneals by molecular dynamics, and relaxations with a learned potential, and not DFT, 8 runs (66 to 96 atoms): 86 to 110 s each on one shared H100.", "relaxations with a learned potential, and not DFT, 8 runs (66 to 96 atoms): 1 to 2 s each on one shared H100.", "rev-vdW-DF2 relaxation of a slab in our DFT code, 35 runs (64 to 96 atoms): 21 to 117 s each on 16 vCPUs (AMD EPYC).", "rev-vdW-DF2 single point on a slab in our DFT code, with a search for lower electronic states, 10 runs (64 to 96 atoms): 12 to 243 s each on 16 vCPUs (AMD EPYC).", "r²SCAN+rVV10 single point on a slab in our DFT code, with a search for lower electronic states, 9 runs (64 to 96 atoms): 55 to 137 s each on 16 vCPUs (AMD EPYC).", "optB88-vdW single point on a slab in our DFT code, with a search for lower electronic states, 9 runs (64 to 96 atoms): 19 to 58 s each on 16 vCPUs (AMD EPYC, Intel Xeon).", "RPBE single point on a slab in our DFT code, with a search for lower electronic states, 9 runs (64 to 96 atoms): 16 to 38 s each on 16 vCPUs (AMD EPYC).", "rev-vdW-DF2 force constants of an adsorbate by finite differences in our DFT code, 8 runs (66 to 96 atoms): 112 to 197 s each on 16 vCPUs (AMD EPYC)."]}